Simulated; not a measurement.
{"formula": "Mn2CrTaO6", "space_group": "R3", "property": "electric field gradients and quadrupole couplings", "method": {"name": "r²SCAN+U (U = 1.7 eV on Mn and 1 eV on Cr)", "program": "dft", "known_error": "In our tests on 74 crystals, none a known magnet or with a U, 83 quadrupole couplings lay typically 10% from the measured ones, but small ones can be far off, and in four salts with nearly degenerate d orbitals Fe's Mössbauer splittings were mostly 1.6 to 3 times too large."}, "notes": ["The gradients are for atoms at rest. Vzz is the tensor's principal value of largest size. A coupling is the size of eQVzz/h, for the isotope's tabulated quadrupole moment Q (Stone, IAEA, INDC(NDS)-0833, 2021). A site's number counts its element's sites in the structure's order.", "Spin–orbit coupling is left out, which can move the gradients at and beside Ta. In our tests it moved some heavy elements' by next to nothing, and Bi's in Bi₂Se₃ by over half.", "The gradients are those of the magnetic state, whose order, uneven filling of the orbitals or slight distortion can give a site a gradient or an asymmetry that the structure's symmetry forbids. Where it makes a site's atoms differ, the largest is given. An NQR line leaves out the hyperfine field of that order, which would split it.", "The remaining notes are on the crystal's structure and ground state.", "In our tests on oxides, the gap in r²SCAN with a U missed measured ones by 0.5 eV on average, and was about as often too wide as too narrow.", "r²SCAN+U can choose the wrong magnetic order, or give one to a crystal that really has none."], "structure": {"cell": {"a": 5.252, "c": 13.742}, "sites": [["Mn", "3a", 0, 0, 0], ["Mn", "3a", 0, 0, 0.493], ["Cr", "3a", 0, 0, 0.7157], ["Ta", "3a", 0, 0, 0.2176], ["O", "9b", 0.0571, 0.3426, 0.2915], ["O", "9b", 0.0588, 0.7135, 0.7915]], "relaxed_in": "r²SCAN+U (U = 1.7 eV on Mn and 1 eV on Cr)", "starting_structure": "a calculated one from the Alexandria database"}, "values": {"sites": {"Mn1": {"Vzz_1e21_V_per_m2": 4.28, "asymmetry": 0.0, "Vzz_axis": "along c", "isotope": "55Mn", "quadrupole_coupling_size_MHz": 34.1, "highest_NQR_line_MHz": 10.2}, "Mn2": {"Vzz_1e21_V_per_m2": 6.33, "asymmetry": 0.0, "Vzz_axis": "along c", "isotope": "55Mn", "quadrupole_coupling_size_MHz": 50.5, "highest_NQR_line_MHz": 15.1}, "Cr": {"Vzz_1e21_V_per_m2": -0.015, "asymmetry": 0.0, "isotope": "53Cr", "quadrupole_coupling_size_MHz": 0.055, "highest_NQR_line_MHz": 0.028}, "Ta": {"Vzz_1e21_V_per_m2": 0.78, "asymmetry": 0.0, "isotope": "181Ta", "quadrupole_coupling_size_MHz": 60.0, "highest_NQR_line_MHz": 12.9}, "O1": {"Vzz_1e21_V_per_m2": -2.46, "asymmetry": 0.76, "isotope": "17O", "quadrupole_coupling_size_MHz": 1.52, "highest_NQR_line_MHz": 0.42}, "O2": {"Vzz_1e21_V_per_m2": 3.27, "asymmetry": 0.78, "isotope": "17O", "quadrupole_coupling_size_MHz": 2.02, "highest_NQR_line_MHz": 0.555}}}, "ground_state": {"method": "r²SCAN+U", "program": "dft", "energy_above_hull_meV_per_atom": 44, "magnetic_order": "antiferromagnetic"}, "notes_on_the_results": {"notes": ["By Löwdin's projections, Mn1's d orbitals hold 5.23 electrons, and dxy + dx²−y² − (dxz + dyz)/2 − dz² is +0.02, with z along the axis of Vzz; Mn2's d orbitals hold 5.24 electrons, and dxy + dx²−y² − (dxz + dyz)/2 − dz² is +0.03, with z along the axis of Vzz. These counts move charge from anions to cations, so they compare only between sites with like neighbours, and to about 0.03 electron. A positive imbalance makes Vzz more positive, but uneven p orbitals, which aren't counted, often outweigh it."]}, "run_times": {"this_property": ["r²SCAN+U single point with electric field gradients (20 atoms, 196 k-points, spin-polarised): 35 s on 16 vCPUs (AMD EPYC).", "r²SCAN+U single point (20 atoms, 196 k-points, spin-polarised): 43 s on 16 vCPUs (AMD EPYC).", "Together these used 21 vCPU-minutes."]}}